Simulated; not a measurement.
{"material": "A free film of monoclinic (P2₁/c) ZrO2 with (001) faces, 6 layers of cations thick, in a 2×1 cell, at its crystal's own lattice, bare, doped with 1 × (2 La for Zr and 1 O vacancy) in the cell", "series": ["A free film of ZrO2, 6 layers of cations thick, with 4 in each, at its crystal's own lattice, doped with 1 × (2 La for Zr and 1 O vacancy) in the cell. What changes is the phase and its face.", "A free film of a compound in the phase monoclinic (P2₁/c) with (001) faces, 6 layers of cations thick, in a 2×1 cell, at its crystal's own lattice, bare, doped with 1 × (2 La for the host's cation and 1 O vacancy) in the cell. What changes is the compound.", "A free film of monoclinic (P2₁/c) ZrO2 with (001) faces, 6 layers of cations thick, in a 2×1 cell, at its crystal's own lattice, bare, doped with 1 × (a dopant's neutral group) in the cell. What changes is the dopant."], "method": "Plane-wave PAW DFT in VASP 6.6.1, with static nuclei and a 600 eV cutoff, on a neutral periodic film of Zr22La2O47 with 14 Å of vacuum and a dipole correction. It was cut from the crystal's r²SCAN+rVV10 structure (indexed on a cell of 5.130, 5.234 and 5.291 Å at 90.0°, 99.1° and 90.0°), with a face of 10.259 × 5.234 Å at 90.0°. Energies are on a 1×2 k-mesh that is shifted off Γ. Levels are on a 1×2 one with Γ, which can miss a band's edge, and so are HSE06's energies, as differences from r²SCAN+rVV10's. One-shot HSE06 is HSE06's energy and levels on r²SCAN+rVV10's orbitals, without self-consistency. There is no vibrational energy, substrate or electrode. The cell has 24 cation sites, 4 in each layer, so the dopants aren't dilute. At each depth the learned potential PET-MAD, with an electrostatic term of ours, searched their sites and surroundings, from the undoped film's r²SCAN+rVV10 structure. The dopants stay in the named layers of cations, or for an anion beside them, and anything that only balances their charge may lie about a layer further. The middle is only 2 layers under a face's, so it isn't the bulk. It is both central layers, which dopants may share, so the sign of the vacuum's step there can depend on which the search took. r²SCAN+rVV10 relaxed the lowest few, with every atom free and steps from PET-MAD, and the other functionals' values are single points on the lowest that keeps the phase, or failing that the lowest. For the solution energy the undoped film takes up 2 cations of hexagonal La2O3 and gives off 2 cations of monoclinic ZrO2. By our own mark, a doped film keeps its phase if the bonds of the half of its cations that lie furthest from the dopants are, as vectors, within 0.16 Å of the undoped film's on average.", "known_errors": ["r²SCAN+rVV10's segregation energies, against 4 estimated from annealed surfaces (Y in ZrO2 and Al2O3, Ca in MgO and Mg in Al2O3): 143% off on average (our mark is 50%), and 3 are too large in size; 4 of 4 have the right sign. This missed our marks. Their trends across dopants, and the solution energies, are unchecked.", "The crystals' ionisation energies in HSE06, one-shot or self-consistent, against 9 from photoemission on oxides and GaN: 7% off on average (our mark is 10%), and 3 are too large in size; the changes between them are 71% off (mark 50%), and 24 of 27 go the right way. This missed our marks.", "A search with twice the effort, from another seed, found a lower form, by over 0.05 eV a cell, in 3 of 35 of the dopants' depths that keep their phase. The largest gain was 1.05 eV a cell, or 70% of their mean solution energy.", "In PBEsol, Quantum ESPRESSO's energies for each area differ from VASP's by 1.1% on average, in 82 of our bare films.", "On average over the 319 of our bare ZrO2 films that had both, one-shot HSE06 differs from self-consistent HSE06 by 0.2% in the energy for each area, +0.05 eV (+0.6%) in the ionisation energy and +0.12 eV (+2.4%) in the gap.", "A dopant's own empty level may be further off. One-shot gaps are wider than self-consistent ones by 10% in TiO2, 32% in CeO2, and within 5% of them in our other compounds that had both.", "A doped film often has several nearly tied forms, and which is lowest can change the vacuum's step by 1 eV, or as much as its whole size."], "doubts": ["Some of these results are doubtful; see the notes after them."], "thickness_at_the_crystal's_density_nm": 1.57, "segregation_energy_eV_per_La": {"about": "The film's energy with the dopants there, over that with them in its middle.", "in the top layer": {"r²SCAN+rVV10": -1.047, "r²SCAN": -1.036, "PBEsol": -0.989, "LDA": -1.097, "one-shot HSE06": -1.032, "methods_agree_on_the_sign": "yes"}, "in the second layer": {"r²SCAN+rVV10": -0.572, "r²SCAN": -0.595, "PBEsol": -0.614, "LDA": -0.618, "one-shot HSE06": -0.663, "methods_agree_on_the_sign": "yes"}}, "about_the_edges": "Against the vacuum beside each face. The film's own edges are its last filled and first empty levels, wherever in the film they lie.", "the_undoped_film's_own_edges_eV": {"r²SCAN+rVV10": {"top": {"ionisation_energy": 8.11, "electron_affinity": 3.84}, "bottom": {"ionisation_energy": 8.11, "electron_affinity": 3.84}, "gap": 4.27}, "one-shot HSE06": {"top": {"ionisation_energy": 8.86, "electron_affinity": 3.36}, "bottom": {"ionisation_energy": 8.87, "electron_affinity": 3.37}, "gap": 5.5}}, "about_the_sites": "Coordinations are Hoppe's effective ones, with their weighted bond lengths, and charges are Bader's. A vacancy's place is the undoped film's O site that is left over when the others are paired with the doped film's anions. Those often move so that two or more sites share the vacancy, and another of them, a few Å away, could then as well have been given.", "with_the_dopants": {"in the top layer": {"search": "PET-MAD relaxed 805 starts, of which 0 left the phase, and r²SCAN+rVV10 relaxed 3. Of PET-MAD's starts, 9 came from the forms that like dopants or hosts take. The others ended +0.16 and +0.17 eV from this one.", "r²SCAN+rVV10_change_in_the_bonds_far_from_them_A": 0.05, "that_change_in_each_layer_from_the_top_A": [1.16, 0.3, 0.14, 0.07, 0.04, 0.03], "solution_energy_eV_per_La": {"r²SCAN+rVV10": -0.685, "r²SCAN": -0.645, "PBEsol": -0.637, "LDA": -0.797, "one-shot HSE06": -0.652, "methods_agree_on_the_sign": "yes"}, "change_from_the_undoped_film_in_the_top's_vacuum_over_the_bottom's_eV": {"r²SCAN": -2.12, "PBEsol": -1.99, "LDA": -2.0}, "the_film's_own_edges_eV": {"r²SCAN+rVV10": {"top": {"ionisation_energy": 5.98, "electron_affinity": 1.7}, "bottom": {"ionisation_energy": 8.09, "electron_affinity": 3.82}, "gap": 4.27}, "one-shot HSE06": {"top": {"ionisation_energy": 6.73, "electron_affinity": 1.26}, "bottom": {"ionisation_energy": 8.84, "electron_affinity": 3.37}, "gap": 5.47}}, "r²SCAN+rVV10_sites": [{"what": "La", "depth_under_the_top_layer_A": -0.24, "coordination": 4.6, "bond_A": 2.372, "bader_charge_e": 2.16}, {"what": "La", "depth_under_the_top_layer_A": -0.52, "distances_to_those_before_A": [4.63], "coordination": 4.5, "bond_A": 2.344, "bader_charge_e": 2.14}, {"what": "O vacancy", "depth_under_the_top_layer_A": -1.03, "distances_to_those_before_A": [2.27, 4.49]}]}, "in the second layer": {"search": "PET-MAD relaxed 839 starts, of which 67 left the phase, and r²SCAN+rVV10 relaxed 1. Of PET-MAD's starts, 31 came from the forms that like dopants or hosts take.", "r²SCAN+rVV10_change_in_the_bonds_far_from_them_A": 0.02, "that_change_in_each_layer_from_the_top_A": [0.75, 0.52, 0.11, 0.04, 0.01, 0.01], "solution_energy_eV_per_La": {"r²SCAN+rVV10": -0.21, "r²SCAN": -0.204, "PBEsol": -0.262, "LDA": -0.317, "one-shot HSE06": -0.283, "methods_agree_on_the_sign": "yes"}, "change_from_the_undoped_film_in_the_top's_vacuum_over_the_bottom's_eV": {"PBEsol": -0.46, "LDA": -0.46}, "the_film's_own_edges_eV": {"r²SCAN+rVV10": {"top": {"ionisation_energy": 7.6, "electron_affinity": 3.47}, "bottom": {"ionisation_energy": 8.12, "electron_affinity": 3.99}, "gap": 4.13}, "one-shot HSE06": {"top": {"ionisation_energy": 8.36, "electron_affinity": 3.01}, "bottom": {"ionisation_energy": 8.87, "electron_affinity": 3.52}, "gap": 5.35}}, "r²SCAN+rVV10_sites": [{"what": "La", "depth_under_the_top_layer_A": 2.52, "coordination": 6.9, "bond_A": 2.45, "bader_charge_e": 2.2}, {"what": "La", "depth_under_the_top_layer_A": 2.45, "distances_to_those_before_A": [4.72], "coordination": 5.9, "bond_A": 2.4, "bader_charge_e": 2.16}, {"what": "O vacancy", "depth_under_the_top_layer_A": 1.52, "distances_to_those_before_A": [3.71, 1.98]}]}, "in the middle": {"search": "PET-MAD relaxed 901 starts, of which 495 left the phase, and r²SCAN+rVV10 relaxed 4. Of PET-MAD's starts, 31 came from the forms that like dopants or hosts take. The others ended -0.17 (out of the phase), +0.00 and +0.01 eV from this one.", "r²SCAN+rVV10_change_in_the_bonds_far_from_them_A": 0.15, "that_change_in_each_layer_from_the_top_A": [0.06, 0.1, 0.2, 0.63, 0.55, 0.29], "solution_energy_eV_per_La": {"r²SCAN+rVV10": 0.362, "r²SCAN": 0.391, "PBEsol": 0.352, "LDA": 0.301, "one-shot HSE06": 0.38, "methods_agree_on_the_sign": "yes"}, "change_from_the_undoped_film_in_the_top's_vacuum_over_the_bottom's_eV": {"PBEsol": 0.33, "LDA": 0.33}, "the_film's_own_edges_eV": {"r²SCAN+rVV10": {"top": {"ionisation_energy": 8.14, "electron_affinity": 4.18}, "bottom": {"ionisation_energy": 7.77, "electron_affinity": 3.81}, "gap": 3.96}, "one-shot HSE06": {"top": {"ionisation_energy": 8.9, "electron_affinity": 3.73}, "bottom": {"ionisation_energy": 8.53, "electron_affinity": 3.36}, "gap": 5.17}}, "r²SCAN+rVV10_sites": [{"what": "La", "depth_under_the_top_layer_A": 7.9, "coordination": 7.3, "bond_A": 2.453, "bader_charge_e": 2.17}, {"what": "La", "depth_under_the_top_layer_A": 8.03, "distances_to_those_before_A": [5.01], "coordination": 7.0, "bond_A": 2.452, "bader_charge_e": 2.16}, {"what": "O vacancy", "depth_under_the_top_layer_A": 9.29, "distances_to_those_before_A": [4.23, 2.22]}]}}, "r²SCAN+rVV10_structure_with_the_dopants_in_the_top_layer": {"cell_A": [[10.259, 0.0, 0.0], [0.0, 5.234, 0.0], [0.0, 0.0, 29.5]], "fractional_positions": {"O": "0.1844 0.6019 0.7633; 0.6361 0.2402 0.7548; 0.0432 0.1135 0.7417; 0.8946 0.5916 0.7121; 0.4215 0.6608 0.7055; 0.2315 0.2450 0.6789; 0.1820 0.7464 0.6716; 0.6895 0.7483 0.6709; 0.7333 0.2386 0.6703; 0.4901 0.2689 0.6545; 0.0005 0.3135 0.6480; 0.9545 0.8274 0.6159; 0.4638 0.7889 0.6115; 0.2772 0.2493 0.5909; 0.7770 0.2516 0.5868; 0.2294 0.7354 0.5833; 0.7313 0.7371 0.5806; 0.5419 0.1798 0.5622; 0.0500 0.1616 0.5602; 0.0019 0.6648 0.5236; 0.5065 0.6820 0.5205; 0.3184 0.2314 0.5018; 0.8184 0.2303 0.5003; 0.2728 0.7427 0.4938; 0.7757 0.7431 0.4908; 0.5846 0.2925 0.4729; 0.0876 0.3022 0.4726; 0.0493 0.7946 0.4303; 0.5577 0.7803 0.4286; 0.3598 0.2382 0.4131; 0.8578 0.2473 0.4127; 0.3169 0.7299 0.4055; 0.8194 0.7409 0.4003; 0.1225 0.1888 0.3848; 0.6210 0.2092 0.3834; 0.1196 0.7227 0.3350; 0.6178 0.7698 0.3315; 0.8902 0.2456 0.3272; 0.3765 0.1725 0.3248; 0.3783 0.6834 0.3208; 0.8739 0.7516 0.3101; 0.1606 0.2779 0.2924; 0.6531 0.3253 0.2906; 0.1003 0.7762 0.2447; 0.3898 0.8244 0.2393; 0.6689 0.8192 0.2385; 0.9004 0.2758 0.2367", "La": "0.2772 0.9502 0.7395; 0.8279 0.0178 0.7297", "Zr": "0.0797 0.4576 0.7136; 0.5873 0.4553 0.7041; 0.3345 0.5313 0.6406; 0.8410 0.5289 0.6363; 0.1253 0.0370 0.6253; 0.6245 0.0254 0.6216; 0.3824 0.9440 0.5496; 0.8856 0.9505 0.5481; 0.1669 0.4452 0.5354; 0.6665 0.4461 0.5333; 0.4263 0.5310 0.4594; 0.9276 0.5275 0.4584; 0.2077 0.0292 0.4460; 0.7098 0.0349 0.4442; 0.4680 0.9442 0.3702; 0.9730 0.9478 0.3678; 0.2548 0.4306 0.3560; 0.7416 0.4674 0.3549; 0.2480 0.9210 0.2806; 0.0083 0.5033 0.2761; 0.5343 0.6369 0.2715; 0.7846 0.0561 0.2712"}}, "notes_on_the_results": {"doubts": ["With the host's own atoms put back, the film with the dopants in the top layer relaxes in PET-MAD to 0.46 eV over the undoped film, so its values probably include a lasting rearrangement of the host.", "With the host's own atoms put back, the film with the dopants in the second layer relaxes in PET-MAD to 0.87 eV over the undoped film, so its values probably include a lasting rearrangement of the host.", "The film with the dopants in the middle is only metastable. Another, in which the bonds far from them change by 0.26 Å, lies 0.17 eV a cell lower in r²SCAN+rVV10. No barrier towards the lower film was calculated, so this one may only rest on a shoulder on the way there.", "The undoped film may have such a lower form too, whether or not its own record has found one, so this doesn't show that the dopants cause it."]}, "run_times": ["a crystal's r²SCAN+rVV10 relaxation in VASP, with steps from PET-MAD, 10 runs (12 to 24 atoms): 274 to 1,537 s each on 16 vCPUs (AMD EPYC, Intel Xeon).", "a search of the faces with the learned potential PET-MAD, 4 runs (36 to 72 atoms): 185 to 308 s each on 16 vCPUs (AMD EPYC, Intel Xeon).", "a film's r²SCAN+rVV10 relaxation in VASP, with steps from PET-MAD, 12 runs (36 to 72 atoms): 556 to 2,584 s each on 16 vCPUs (AMD EPYC, Intel Xeon).", "a crystal's r²SCAN+rVV10 relaxation in VASP, with steps from PET-MAD, 3 runs (5 to 12 atoms): 330 to 461 s each on 8 vCPUs (AMD EPYC, Intel Xeon).", "a search of the dopants' sites with the learned potential PET-MAD, 12 runs (71 atoms): 277 to 689 s each on 32 vCPUs (AMD EPYC, Intel Xeon).", "a search of the dopants' sites with the learned potential PET-MAD, 14 runs (71 atoms): 19 to 152 s each on 8 vCPUs (AMD EPYC, Intel Xeon).", "a film's single points in VASP, in r²SCAN+rVV10, r²SCAN, PBEsol and the LDA, with Bader's charges by critic2, 4 runs (71 to 72 atoms): 1,791 to 5,009 s each on 16 vCPUs (AMD EPYC, Intel Xeon).", "a film's one-shot HSE06 single point in VASP, after one in r²SCAN+rVV10, 4 runs (71 to 72 atoms): 1,182 to 1,568 s each on 16 vCPUs (AMD EPYC, Intel Xeon).", "a crystal's single points in VASP, in r²SCAN+rVV10, r²SCAN, PBEsol and the LDA, with Bader's charges by critic2, 2 runs (5 to 24 atoms): 186 to 558 s each on 8 vCPUs (AMD EPYC).", "a crystal's one-shot HSE06 single point in VASP, after one in r²SCAN+rVV10 (24 atoms): 138 s on 16 vCPUs (AMD EPYC).", "a crystal's one-shot HSE06 single point in VASP, after one in r²SCAN+rVV10, 2 runs (5 to 12 atoms): 155 to 197 s each on 8 vCPUs (AMD EPYC).", "a crystal's single points in VASP, in r²SCAN+rVV10, r²SCAN, PBEsol and the LDA, with Bader's charges by critic2 (12 atoms): 179 s on 16 vCPUs (AMD EPYC)."]}